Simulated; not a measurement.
{"material": "amorphous Hf₂Sc₂O₇ on GaN", "family": "amorphous insulators on GaN and silicon carbide", "design": {"channel": "GaN", "host": "Hf", "guest": "Sc", "share": 0.5, "nitrogen": 0}, "what": "band alignment of amorphous Hf₂Sc₂O₇ on GaN(0001)", "method": "The line-up is the mean of 10 stacks in r²SCAN, and the insulator's edges are the median of 6 vibrating cells in dielectric-dependent PBE0. All were quenched with the learned potential PET-MAD. The channel's edges are HSE06's, with spin–orbit coupling. The code is our DFT code, but for the channel's lattice and spin–orbit shift and the permittivity, which are VASP's. The interfaces are abrupt, with no interlayer. A stack has a gap if r²SCAN gives it over 0.3 eV at its one k-point. The others are averaged in, and the barriers are unsound if they are the majority. The optical permittivity is from r²SCAN in VASP.", "check_against_measurements": {"summary": "Barriers for holes were compared with 18 photoemission values from three groups, mostly of simple oxides on GaN. A change of insulator within one group's values was 0.63 eV off, against 1.03 eV for predicting no change, but among the metal oxides alone it was hardly better than predicting no change. Barriers for electrons failed the same check (1.6 eV off, no better than no change), and oxynitrides, the interface's own dipole and the other properties are unchecked.", "properties": {"barrier for holes": {"bar": "missed, with an error in a change of 0.63 eV, where 0.5 was allowed and predicting no change gives 1.03", "least_change_taken_as_resolved": "0.65 eV"}}, "failed": {"barrier for electrons": "an error in a change of 1.63 eV, against a bar of 0.50 and 1.60 for predicting no change"}}, "known_limit": "Against 12 measured cases on GaN and SiC, ten of this method's conduction edges were within about 0.8 eV, as often high as low. MgO's was about 3 eV too low, and that of an oxide of Al and Ti 1.5 eV too high. So a change in the barrier for electrons between insulators was no better than predicting none.", "caveats": ["By our own rule, a cell is partly crystallised if its cations' strongest Bragg peak is over half a perfect crystal's. Glassy ones have 0.15 to 0.4 of it, and some lie between.", "The hybrid's gaps of these glasses can miss those of real films by about 2 eV either way. Silica's is 9.9 eV against a measured 8.9 (Afanas'ev and Stesmans, 2000), and MgO's barriers on GaN are 2.3 eV for holes and 0.1 for electrons, against a measured 1.2 and 2.8 (Supardan and colleagues, 2019)."], "against_photoemission": "This very pair wasn't compared. In the check's HfO₂ on GaN, the barrier for holes is 0.31 eV above the median of 2 series of measurements (whose values span 1.3 eV). This design may miss by another amount.", "percent_of_stacks_with_a_gap": 100.0, "channel_gap_ev": 3.154, "values": {"electron_barrier_ev": 1.897, "hole_barrier_ev": 1.027, "insulator_gap_ev": 6.078, "density_g_cm3": 6.481, "optical_permittivity": 4.061}, "standard_errors_of_sampling": {"electron_barrier_ev": 0.09, "hole_barrier_ev": 0.083, "insulator_gap_ev": 0.112, "density_g_cm3": 0.077, "optical_permittivity": 0.044}, "partly_crystallised_but_counted_with_the_rest": {"stacks": "1 of 10", "cells_of_the_glass": "0 of 6"}, "definitions": "The barrier for holes is the channel's valence edge less the insulator's, and that for electrons is the insulator's conduction edge less the channel's. By our own rule, the glass's valence edge passes over one filled level for every 20 anions, which in oxides usually puts it 0.2 to 0.7 eV under the highest, and with nitrogen can put it further. Its conduction edge passes over up to as many empty levels that are spread over fewer than ten atoms.", "run_times": ["r²SCAN and HSE06 on the channel's crystal in our DFT code (4 atoms): 11 s on 16 vCPUs (Intel Xeon).", "melt, quench and vibrations of the glass with PET-MAD, 6 runs (99 atoms): 1,914 to 2,050 s each on 4 vCPUs (AMD EPYC).", "r²SCAN relaxation of the glass in our DFT code, 6 runs (99 atoms): 105 to 473 s each on 16 vCPUs (AMD EPYC, Intel Xeon).", "levels of the glass in our DFT code, once with HSE06 and twice with dielectric-dependent PBE0, 6 runs (99 atoms): 345 to 867 s each on 16 vCPUs (AMD EPYC, Intel Xeon).", "melt and quench of the insulator on the channel with PET-MAD, 10 runs (287 atoms): 755 to 1,766 s each on 16 vCPUs (AMD EPYC, Intel Xeon).", "r²SCAN relaxation of the stack in our DFT code, 10 runs (377 atoms): 460 to 949 s each on 16 vCPUs (AMD EPYC, Intel Xeon)."]}